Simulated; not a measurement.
{"formula": "Ca2AsH", "space_group": "P4/nmm", "property": "band gap", "method": {"name": "HSE06, without phonons or spin–orbit coupling, but for the values that name the coupling", "program": "dft", "known_error": "In our tests on 150 semiconductors to which it gave 1 to 4 eV, HSE06 missed the measured gap by 0.3 eV on average, and was up to about 1 eV too narrow in ionic ones."}, "notes": ["HSE06's band edges were sought on its k-mesh, at points where the ground state's bands lie at or near their edges, and where its own levels pointed to a narrower gap. So a place that symmetry doesn't fix is usually taken from those bands, and is only rough.", "Coordinates of k are in the reciprocal axes of the conventional cell."], "values": {"band_gap_eV": 1.48, "gap_type": "indirect", "valence_top_at": "near k = (0.04, 0.04, 0.5)", "conduction_bottom_at": "M", "least_direct_gap_eV": 2.21, "least_direct_gap_at": "Z", "band_gap_with_spin_orbit_eV": 1.46}, "structure": {"origin_choice": 2, "cell": {"a": 4.401, "c": 8.214}, "sites": [["Ca", "2a", 0.75, 0.25, 0], ["Ca", "2c", 0.25, 0.25, 0.359], ["As", "2c", 0.25, 0.25, 0.7239], ["H", "2c", 0.25, 0.25, 0.0885]], "relaxed_in": "r²SCAN", "starting_structure": "a calculated one from the Alexandria database"}, "ground_state": {"method": "r²SCAN", "program": "dft", "energy_above_hull_meV_per_atom": 21, "band_gap_eV": 1.18, "magnetic_order": "none"}, "notes_on_the_results": {"notes": ["The gap with spin–orbit coupling is HSE06's, less the 0.02 eV that the coupling takes from the gap in r²SCAN on this structure.", "The remaining notes are on the crystal's structure and ground state.", "The crystal lies 21 meV per atom above another structure of this formula, one built by analogy with a form of Ti₂AsH, in space group Cmcm."]}, "run_times": {"this_property": ["HSE06 single point with band energies (8 atoms, 108 k-points, bands at 3 k-points): 18 s on 16 vCPUs (Intel Xeon).", "r²SCAN+SOC single point with band energies (8 atoms, 75 k-points, with a search for the band edges over many further k-points): 6 s on 16 vCPUs (AMD EPYC).", "Together these used 6.4 vCPU-minutes.", "Of these, the runs added for a study of the band edges with spin–orbit coupling (methods run: r²SCAN+SOC) used 96 vCPU-seconds.", "A calculation may also rest on runs that weren't added for it."]}}